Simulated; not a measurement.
{"formula": "Sc3As2P", "space_group": "P-3m1", "property": "Bader charges", "method": {"name": "r²SCAN, with Bader's analysis of the density", "program": "our DFT code", "known_error": "In our tests on over 100 crystals, our DFT code's and VASP's mean charges of an element differed by 0.01 e in the median, and by about 0.3 e at most, in perchlorates, where our DFT code's match a calculation with all the electrons."}, "notes": ["A Bader charge is not an oxidation state: in a salt it's usually smaller, and in an alloy it also counts how the atoms share the space.", "Our own script averages the atoms' charges, and gives any maximum of the density on a bond between two like atoms of a non-metal or metalloid to those atoms.", "Electrons between the atoms, as in an electride, count as an atom's unless the density has a maximum there."], "values": {"mean_charges_e": {"Sc": 1.69, "As": -1.66, "P": -1.75}, "mean_basin_volumes_Å3": {"Sc": 10.9, "As": 29.5, "P": 28.0}}, "structure": {"cell": {"a": 3.833, "c": 9.395}, "sites": [["Sc", "1a", 0, 0, 0], ["Sc", "2d", "1/3", "2/3", 0.3397], ["As", "2d", "1/3", "2/3", 0.8308], ["P", "1b", 0, 0, 0.5]], "relaxed_in": "r²SCAN", "starting_structure": "a calculated one from the Open Quantum Materials Database"}, "ground_state": {"method": "r²SCAN", "program": "our DFT code", "energy_above_hull_meV_per_atom": 3, "magnetic_order": "none"}, "run_times": {"this_property": ["Our DFT code, r²SCAN single point with Bader charges (6 atoms, 882 k-points): 16 s on 4 vCPUs (AMD EPYC)."]}}